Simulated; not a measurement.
{"formula": "Cs2NaTlAs2", "space_group": "Ibam", "property": "spin–orbit splittings at the band edges", "method": {"name": "r²SCAN with spin–orbit coupling", "program": "dft", "known_error": "In our tests on 11 semiconductors with no atom heavier than tellurium, r²SCAN's split-off energies were typically 5% under the measured ones (in Carrier and Wei, arXiv:cond-mat/0403409), while its gaps are usually too narrow, and its spin splittings have had only one test against measurement (Sakano et al., arXiv:1205.3005)."}, "notes": ["The bands, and so the gap, were made self-consistent with spin–orbit coupling, with no atom moved.", "The crystal has an inversion, which with time reversal keeps every level twofold, so no band's spins are split.", "Coordinates of k are in the reciprocal axes of the conventional cell.", "The remaining notes are on the crystal's structure and ground state.", "Without spin–orbit coupling, a narrow gap in r²SCAN+rVV10 of a compound of Sb, Te, Hg or Tl can be too wide as well as too narrow."], "values": {"r²SCAN_gap_without_the_coupling_eV": 0.88, "r²SCAN_gap_with_the_coupling_eV": 0.84, "valence_top_at": "zone-boundary point k = (0, 1, 0)", "conduction_bottom_at": "Γ", "valence_spin_splitting_meV": 0, "valence_spin_splitting_coefficient_α_eV_Å": 0, "conduction_spin_splitting_meV": 0, "conduction_spin_splitting_coefficient_α_eV_Å": 0}, "structure": {"cell": {"a": 6.972, "b": 16.516, "c": 6.986}, "sites": [["Cs", "8j", 0.2372, 0.1743, 0], ["Na", "4a", 0, 0, 0.25], ["Tl", "4b", 0.5, 0, 0.25], ["As", "8j", 0.2233, 0.4066, 0]], "relaxed_in": "r²SCAN+rVV10", "starting_structure": "a calculated one from the Open Quantum Materials Database"}, "ground_state": {"method": "r²SCAN+rVV10", "program": "dft", "energy_above_hull_meV_per_atom": 0, "magnetic_order": "none"}, "notes_on_the_results": {"notes": ["Without the coupling, neither edge is a threefold level that lies clear of the other bands, so no split-off energy is given."]}, "run_times": {"this_property": ["r²SCAN single point, 2 runs (12 atoms): 15 s (32 k-points) and 28 s (120 k-points) on 4 vCPUs (Intel Xeon).", "r²SCAN single point with band energies (12 atoms, 64 k-points, bands at 59 k-points): 10 s on 16 vCPUs (Intel Xeon).", "r²SCAN single point with band energies, 2 runs (12 atoms, 64 k-points): 34 s (bands at 15 k-points) and 39 s (bands at 23 k-points) on 4 vCPUs (Intel Xeon).", "r²SCAN+SOC single point with band energies (12 atoms, 36 k-points, with a search for the band edges over many further k-points): 29 s on 16 vCPUs (Intel Xeon).", "Together these used 18 vCPU-minutes."]}}